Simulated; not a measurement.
{"formula": "K2Li(NH2)3", "space_group": "P4_2/m", "property": "Seebeck coefficient against doping and temperature", "of": {"carriers": "holes"}, "method": {"name": "Boltzmann equation at a constant relaxation time, on HSE06's bands with spin–orbit coupling, as our own script fitted them to its levels and r²SCAN's", "program": "The DFT code and BoltzTraP2 26.3.1", "known_error": "In our only tests with gaps over 1 eV in r²SCAN, on three oxides and TiCoSb, whose gaps reach 2.2 eV, it fell short of all 14 measured coefficients, typically by a third. Our checks add no k-points between the lines that a note describes, so a value can occasionally be off by several times what they show, above all where many bands cross near an edge, as in a supercell."}, "notes": ["Each mass is that of one parabolic band with as many holes and the same conductivity or Seebeck coefficient.", "The values without an axis are for grains of all orientations side by side.", "While one sign of carrier conducts, the coefficient depends on how the relaxation time changes with energy, and not on its length. The second set of values has scattering in proportion to the density of states, which in doped crystals missed measurements by more, nearly always falling short, and sometimes had the wrong sign.", "Doping only moves the Fermi level in the static crystal's bands, which is crude at 10²¹ per cm³. Phonon drag and polarons are left out, and whether the crystal can be so doped or so heated isn't calculated.", "The remaining notes are on the crystal's structure and ground state.", "The gap in r²SCAN is typically 20 to 30% too narrow, by our tests."], "caution": "Some of these results are doubtful; see the notes after them.", "values": {"net_doping_per_cm3": [1e+18, 1e+19, 1e+20, 1e+21], "seebeck_coefficient_microvolt_per_K": {"300 K": [775, 576, 378, 180], "600 K": [829, 631, 432, 234], "900 K": [854, 655, 457, 258]}, "seebeck_coefficient_with_scattering_by_density_of_states_microvolt_per_K": {"300 K": [782, 584, 385, 182], "600 K": [826, 628, 429, 230], "900 K": [859, 661, 462, 264]}, "seebeck_coefficient_by_axis_microvolt_per_K": {"a": {"300 K": [777, 579, 380, 178], "600 K": [828, 630, 432, 233], "900 K": [854, 656, 457, 258]}, "c": {"300 K": [772, 574, 376, 183], "600 K": [830, 631, 433, 234], "900 K": [854, 655, 457, 257]}}, "conductivity_over_relaxation_time_1e18_per_ohm_m_s": {"300 K": [0.0016, 0.016, 0.16, 1.5], "600 K": [0.0012, 0.012, 0.12, 1.2], "900 K": [0.001, 0.01, 0.1, 0.97]}, "conductivity_over_relaxation_time_by_axis_1e18_per_ohm_m_s": {"a": {"300 K": [0.0014, 0.014, 0.13, 1.3], "600 K": [0.001, 0.01, 0.1, 0.98], "900 K": [0.00083, 0.0083, 0.083, 0.8]}, "c": {"300 K": [0.0022, 0.022, 0.22, 2.0], "600 K": [0.0017, 0.017, 0.17, 1.6], "900 K": [0.0014, 0.014, 0.14, 1.3]}}, "fermi_level_below_the_valence_band_top_eV": {"300 K": [-0.19, -0.13, -0.07, -0.01], "600 K": [-0.42, -0.3, -0.18, -0.05], "900 K": [-0.66, -0.48, -0.3, -0.12]}, "conductivity_mass_in_electron_masses": {"300 K": [17, 17, 17, 19], "600 K": [23, 23, 23, 24], "900 K": [28, 28, 28, 29]}, "seebeck_mass_in_electron_masses": {"300 K": [8.8, 8.8, 8.8, 8.1], "600 K": [6.7, 6.7, 6.7, 6.4], "900 K": [5.4, 5.4, 5.4, 5.2]}, "highest_power_factor_over_relaxation_time_1e10_W_per_m_K2_s": {"300 K": 4.9, "600 K": 6.5, "900 K": 6.4}, "doping_at_that_power_factor_per_cm3": {"300 K": 1e+21, "600 K": 1e+21, "900 K": 1e+21}, "seebeck_coefficient_at_that_power_factor_microvolt_per_K": {"300 K": 183, "600 K": 234, "900 K": 258}, "gap_of_these_bands_eV": 3.62}, "structure": {"cell": {"a": 6.843, "c": 11.667}, "sites": [["K", "2a", 0, 0, 0], ["K", "2f", 0.5, 0.5, 0.25], ["K", "4i", 0, 0.5, 0.1531], ["Li", "4j", 0.3613, 0.3503, 0], ["N", "4j", 0.2979, 0.6457, 0], ["N", "8k", 0.1968, 0.7157, 0.3511], ["H", "8k", 0.0648, 0.6563, 0.3731], ["H", "8k", 0.1585, 0.8181, 0.2913], ["H", "8k", 0.2635, 0.3231, 0.4319]], "relaxed_in": "r²SCAN", "starting_structure": "a measured one from the Crystallography Open Database"}, "ground_state": {"method": "r²SCAN", "program": "dft", "energy_above_hull_meV_per_atom": 2, "magnetic_order": "none"}, "notes_on_the_results": {"notes": ["The holes are so heavy that they may hop rather than move in bands, which the calculation assumes.", "The bands are r²SCAN's, corrected by a fit to HSE06's own levels at 34 k-points. Near the edges the fit misses a point that is left out of it by about 1 meV, on average.", "The bands have a gap of 3.62 eV, against a gap of 2.70 eV in r²SCAN with spin–orbit coupling.", "Within 0.3 eV of their top, the valence bands have maxima at X (one valley), at R (2 valleys, 0.04 eV lower), at A (one valley, 0.10 eV lower), at Γ (one valley, 0.11 eV lower) and further off at other points. Valleys with a barrier of under 15 meV between them count as one. Where two bands cross, the interpolation can make the crossing look like a valley.", "The sums count the calculated bands' states within 1.2 eV of the band edges, with BoltzTraP2's limit on the Fermi function's argument (fd._FD_XMAX) set to 60. For the second set, our script finds the mean squared velocity at each energy in bins of 0.005 meV, on up to eight randomly shifted k-meshes.", "BoltzTraP2 interpolated the bands from 297 k-points that symmetry leaves distinct, and misses further points near the edges by about 1 meV. The crystal's lattice planes lie up to 11.7 Å apart, so each k-point near a band edge was put on a line of 16 across the zone, at right angles to those planes. As a check, the sums were repeated with lines of half as many, and with a Fourier series that is smoother from one line to the next, each time with other random shifts. That changes the given tables of Seebeck coefficients and conductivities by 3% or less, with a coefficient's size taken as at least 86 μV/K and at most 500.", "The highest power factor is sought among the dopings of 10¹⁷ to 10²¹ per cm³ that give the coefficient the carriers' own sign, and leave the Fermi level within 0.5 eV of the gap. At 600 and 900 K it is still rising at one of those limits."]}, "run_times": {"this_property": ["r²SCAN+SOC single point with band energies, 4 runs (48 atoms, 16 k-points): from 8 s (bands at 4 k-points) to 72 s (bands at 21 k-points) on 16 vCPUs, summing to 2.9 min.", "Gaussian-process model of a hybrid's correction to the bands, 3 runs: 1 to 2 s each on 4 vCPUs (AMD EPYC), summing to 5 s.", "HSE06+SOC single point with band energies, 3 runs (48 atoms, 8 k-points, light settings): from 2.4 min to 4.6 min (both of those: bands at 9 k-points) on 32 vCPUs (Intel Xeon), summing to 10 min.", "r²SCAN+SOC single point with band energies, 3 runs (48 atoms, 16 k-points, bands at 80 k-points): 77 to 84 s each on 16 vCPUs (Intel Xeon), summing to 4.0 min.", "BoltzTraP2, band interpolation and Boltzmann transport, 3 runs (48 atoms, 14 bands): from 14 s (159 irreducible k-points) to 19 s (297 irreducible k-points) on 4 vCPUs (AMD EPYC), summing to 48 s.", "BoltzTraP2, band interpolation and search for valleys (48 atoms, 14 bands, 63 irreducible k-points): 2 s on 4 vCPUs (AMD EPYC).", "Together these used 7.3 vCPU-hours."]}}